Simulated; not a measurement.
{"formula": "C3H12Ga2N2Se7", "space_group": "P2_1", "property": "band gap", "method": {"name": "HSE06, without phonons or spin–orbit coupling, but for the values that name the coupling", "program": "dft", "known_error": "In our tests on 150 semiconductors to which it gave 1 to 4 eV, HSE06 missed the measured gap by 0.3 eV on average, and was up to about 1 eV too narrow in ionic ones."}, "notes": ["Coordinates of k are in the reciprocal axes of the conventional cell."], "caution": "The crystal's structure or ground state is in some doubt; see the notes after the results.", "values": {"band_gap_eV": 2.55, "gap_type": "direct", "valence_top_at": "zone-boundary point k = (0, 0, 0.5)", "conduction_bottom_at": "zone-boundary point k = (0, 0, 0.5)", "least_direct_gap_eV": 2.55, "band_gap_with_spin_orbit_eV": 2.54}, "structure": {"cell": {"a": 7.392, "b": 12.582, "c": 8.07, "beta": 91.67}, "sites": [["N", "2a", 0.013, 0, 0.3837], ["N", "2a", 0.3273, 0.718, 0.938], ["H", "2a", -0.0187, 0.072, 0.4352], ["H", "2a", 0.074, 0.4445, 0.5686], ["H", "2a", 0.021, 0.9202, 0.1581], ["H", "2a", 0.0461, 0.7072, 0.9133], ["H", "2a", 0.129, 0.046, 0.1621], ["H", "2a", 0.1721, 0.5314, 0.003], ["H", "2a", 0.1434, 0.9807, 0.4268], ["H", "2a", 0.1637, 0.6986, 0.725], ["H", "2a", 0.2813, 0.5179, 0.8129], ["H", "2a", 0.3294, 0.7001, 0.0638], ["H", "2a", 0.3305, 0.8, 0.9261], ["H", "2a", 0.4451, 0.6912, 0.8867], ["Ga", "2a", 0.3989, 0.4973, 0.3286], ["Ga", "2a", 0.4692, 0.2707, 0.5888], ["C", "2a", 0.0091, 0.0024, 0.1988], ["C", "2a", 0.1629, 0.5522, 0.8716], ["C", "2a", 0.1632, 0.6723, 0.8542], ["Se", "2a", 0.1529, 0.3741, 0.2803], ["Se", "2a", 0.1668, 0.0871, 0.7918], ["Se", "2a", 0.2662, 0.2638, 0.8188], ["Se", "2a", 0.2601, 0.6698, 0.3506], ["Se", "2a", 0.3173, 0.2149, 0.3336], ["Se", "2a", 0.4085, 0.9868, 0.9092], ["Se", "2a", 0.4522, 0.9551, 0.4145]], "relaxed_in": "r²SCAN+rVV10", "starting_structure": "a measured one from the Crystallography Open Database"}, "ground_state": {"method": "r²SCAN+rVV10", "program": "dft", "energy_above_hull_meV_per_atom": 16, "band_gap_eV": 1.86, "magnetic_order": "none"}, "notes_on_the_results": {"notes": ["The gap with spin–orbit coupling is HSE06's, less the 0.01 eV that the coupling takes from the gap in r²SCAN on this structure.", "The remaining notes are on the crystal's structure and ground state.", "The crystal's relaxation moved far from the starting structure."]}, "run_times": {"this_property": ["HSE06 single point with band energies (52 atoms, 12 k-points, bands at 7 k-points): 66 s on 32 vCPUs (AMD EPYC).", "r²SCAN single point, 2 runs (52 atoms): 19 s (16 k-points) and 35 s (60 k-points) on 16 vCPUs.", "r²SCAN single point with band energies, 2 runs (52 atoms, 16 k-points): 51 s (bands at 47 k-points) and 61 s (bands at 43 k-points) on 16 vCPUs (AMD EPYC).", "r²SCAN+SOC single point with band energies (52 atoms, 16 k-points, with a search for the band edges over many further k-points): 4.5 min on 16 vCPUs (AMD EPYC).", "Together these used 2.5 vCPU-hours.", "Of these, the runs added for a study of the band edges with spin–orbit coupling (methods run: r²SCAN, r²SCAN+SOC) used 1.9 vCPU-hours.", "A calculation may also rest on runs that weren't added for it."]}}